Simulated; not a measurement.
{"formula": "HfSnO4", "space_group": "Cmmm", "property": "point defect", "of": {"defect": "Hf on Sn's site"}, "method": {"name": "HSE06 supercell at one k-point, with the atoms held where r²SCAN left them after a search in PBEsol, and corrected for its size", "program": "VASP 6.6.1, with our DFT code for the band gap and the permittivities, and pydefect 0.10.1 for the correction", "known_error": "This sort of defect wasn't checked systematically, but donors' levels deeper than 0.1 eV were 0.3 eV from measured ones on average, and anion vacancies' 0.5 eV."}, "notes": ["Charges from +2 to −2 were calculated, in a supercell of 72 atoms whose images lie 9.6 Å apart. There, at one mean-value k-point, away from Γ, VASP relaxed 16 defect structures with PBEsol, and then, with r²SCAN, the best at each charge that the defect held. A relaxation stops, often at its first step in the second functional, once it is predicted to gain under 4 meV more in the first or 8 meV in the second, and that gain is counted. One that runs out of steps may have up to 50 meV left. The size correction (after Kumagai and Oba) uses a static permittivity of 14.2 to 17.7 by axis.", "An electron that might trap itself beside it wasn't sought.", "The remaining notes are on the crystal's structure and ground state.", "The gap in r²SCAN is typically 20 to 30% too narrow, by our tests."], "caution": "Some of these results are doubtful; see the notes after them.", "structure": {"cell": {"a": 6.779, "b": 6.831, "c": 3.201}, "sites": [["Hf", "2a", 0, 0, 0], ["Sn", "2c", 0.5, 0, 0.5], ["O", "4h", 0.1957, 0, 0.5], ["O", "4i", 0, 0.3062, 0]], "relaxed_in": "r²SCAN", "starting_structure": "a calculated one, made by putting other elements into a structure from the Materials Project or the Crystallography Open Database and relaxing it with the learned potential PET-OMat"}, "values": {"stable_charges": null, "transition_levels": null}, "ground_state": {"method": "r²SCAN", "program": "our DFT code", "energy_above_hull_meV_per_atom": 26, "magnetic_order": "none"}, "notes_on_the_results": {"notes": ["VASP then ran HSE06 on two of the defect's structures and on the perfect cell, with the atoms held. Those are the states that were stable in r²SCAN or might become so, with any other spin that lay lowest in PBEsol but that neither of the two could hold, and the hybrid hasn't tested any other charge. The valence-band top is the perfect cell's highest level, moved by r²SCAN's step from its k-point to the true top, and the gap of 4.1 eV is HSE06's by our DFT code. These values leave out spin–orbit coupling, which hardly changes the ground state's gap.", "Its levels in HSE06 aren't settled, since the study in r²SCAN, with self-interaction taken out, traps a hole on it, and the hybrid binds it less than that study does, and by under 0.6 eV if at all, on a structure from that study.", "Counting from the valence-band top, the study from r²SCAN's energies, in the same gap, has (+1/0) at 0.36 eV. That study's energy at a charge of +1 isn't plain r²SCAN's, whose self-interaction tends to spread a carrier. The trapped hole's energy is taken from its orbital, as calculated in the same structure without that carrier. Not all of that study's levels are settled.", "These further numbers aren't settled. By HSE06's own states, at +1 and 0, (+1/0) lies 0.02 eV above the valence-band top."]}, "run_times": {"this_property": ["Our DFT code, r²SCAN single point (6 atoms, 128 k-points): 15 s on 4 vCPUs (AMD EPYC 7R43).", "Our DFT code, HSE06 single point (6 atoms, 64 k-points): 5 s on 16 vCPUs (AMD EPYC).", "Our DFT code, r²SCAN single point with band energies (6 atoms, 250 k-points, bands at 4 k-points): 7 s on 4 vCPUs (Intel Xeon Platinum 8488C).", "Our DFT code, r²SCAN DFPT Γ-point phonons, permittivity and Born charges with their ground state (6 atoms, 128 k-points, further k-points of its own for the field's response): 26 s on 4 vCPUs (Intel Xeon 6975P-C).", "pydefect, finite-size charge corrections, 17 runs: 2 to 4 s each on 4 vCPUs, summing to 45 s.", "Its runs, timed or not, include those on the perfect crystal, and the semilocal search for the defect's structures."]}}